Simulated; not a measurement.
{"formula": "Nb6RuAl", "space_group": "Pm-3", "property": "Bader charges", "method": {"name": "r²SCAN, with Bader's analysis of the density", "program": "our DFT code", "known_error": "In our tests on over 100 crystals, our DFT code's and VASP's mean charges of an element differed by 0.01 e in the median, and by about 0.3 e at most, in perchlorates, where our DFT code's match a calculation with all the electrons."}, "notes": ["A Bader charge is not an oxidation state: in a salt it's usually smaller, and in an alloy it also counts how the atoms share the space.", "Our own script averages the atoms' charges, and gives any maximum of the density on a bond between two like atoms of a non-metal or metalloid to those atoms.", "Electrons between the atoms, as in an electride, count as an atom's unless the density has a maximum there."], "structure": {"cell": {"a": 5.157}, "sites": [["Nb", "6f", 0.2456, 0, 0.5], ["Ru", "1a", 0, 0, 0], ["Al", "1b", 0.5, 0.5, 0.5]], "relaxed_in": "r²SCAN", "starting_structure": "a calculated one from the Alexandria database"}, "values": {"mean_charges_e": {"Nb": 0.33, "Ru": -1.73, "Al": -0.25}, "mean_basin_volumes_Å3": {"Nb": 16.7, "Ru": 21.4, "Al": 15.4}}, "ground_state": {"method": "r²SCAN", "program": "our DFT code", "energy_above_hull_meV_per_atom": 0, "magnetic_order": "none"}, "run_times": {"this_property": ["Our DFT code, r²SCAN single point with Bader charges (8 atoms, 686 k-points): 21 s on 4 vCPUs (AMD EPYC)."]}}